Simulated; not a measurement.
{"title": "an adsorbed CuF taking F from the terrace, and leaving as CuF₂, on Cu(111) with 4 F on the cell's terrace", "sort": "a metal adatom's uptake of a ligand, and its desorption", "process": "chemical etching, by neutral molecules or atoms in a vacuum, with no ions, light or solvent", "equation": "*CuF + *F → CuF₂(g)", "notation": "A star marks an atom or group that is bound to the metal, and (g) one molecule in the gas. The adatom is written with every ligand that touches it, whether or not that also touches the terrace.", "surface": "Cu(111), with one Cu adatom as *CuF, and 4 further F on the terrace in each cell (4.6 per nm²). A learned potential relaxed 240 arrangements, and DFT 3 of the lowest that have just those ligands on the adatom, a further F near it and a whole terrace. The lowest that kept those ligands and the terrace in DFT is used, and another form may be lower.", "series": [{"series": "A metal's adatom takes a ligand from the terrace and desorbs (the element that it takes: F; the atoms of that element that it already has: 1; its other ligands, which are O atoms: 0; the atoms of that element on the cell's terrace: 4)", "what_changes": "the metal and its face", "here": "Cu on Cu(111)"}, {"series": "A metal's adatom takes a ligand from the terrace and desorbs (the metal and its face: Cu on Cu(111); the atoms of that element that it already has: 1; its other ligands, which are O atoms: 0; the atoms of that element on the cell's terrace: 4)", "what_changes": "the element that it takes", "here": "F"}, {"series": "A metal's adatom takes a ligand from the terrace and desorbs (the metal and its face: Cu on Cu(111); the element that it takes: F; the atoms of that element that it already has: 1; its other ligands, which are O atoms: 0)", "what_changes": "the atoms of that element on the cell's terrace", "here": 4}], "method": {"slab": "The slab was cut from the bulk crystal, with 4 atomic layers. The lowest 2 are held at the bulk's places. For this record DFT relaxed all but the 32 held atoms of the slab's 70 (Cu₆₅F₅), in a periodic cell of 10.07 by 10.07 Å at 120° (0.88 nm²) that is 20 Å high.", "dft": "Plane-wave PAW DFT, with a cutoff of 570 eV (around which the plane waves fade out), a 4×4 mesh of k-points shifted from Γ by 0.5 and 0.5 of a step, Gaussian smearing of 0.2 eV and a dipole correction. Each gas is one molecule in a box, at the same cutoff. Structures were converged on r²SCAN+rVV10's own forces, to 0.03 eV/Å unless a doubt says otherwise, by our optimiser, in which a learned potential only chooses the next point. Each energy is then a single point with a search for lower electronic states, magnetic ones included. The values in rev-vdW-DF2 and RPBE are such single points on r²SCAN+rVV10's structures, and not those methods' own minima or saddles. RPBE has no dispersion term, so can put a state that dispersion binds, as it does a large adsorbed molecule, far too high.", "search": "Paths were searched with the potential PET-MAD (PET-MAD-S 1.6, learned from r²SCAN without spin), with D3(BJ) added. From 2 choices of reacting atoms it relaxed 285 poses with the bonds half made, tried to climb from 7 of them to saddles, and drove the bonds from 30 other starts, and found 31 paths, repeats included. The choices were of these sorts: with F pulled along the terrace; with F pulled off the terrace. 5 of the lowest paths were then tried in DFT. Each saddle has a negative curvature in DFT, and was followed down on both sides. A lower path, or another reaction altogether, may exist. Beside those counts, a second search from 22 new starts, with another learned potential, offered DFT two further paths. The path from those searches leaves out a move of over 1 Å on the terrace. So a learned potential tried 262 hops, turns and uptakes, in search of a whole route, with any minima that the terrace's symmetry or an exchange of like atoms relates taken as one. DFT sized 1 route, by a few steps of relaxation at new minima, and across the proposed modes of new saddles. The record gives the best that DFT then followed, with each saddle converged and followed down on both sides. Not every saddle's vibrations were calculated, and at those without, only a few directions were tested for a second negative curvature.", "zero_point_terms": "They are harmonic, from the vibrations of 9 atoms at and around the reacting bonds, with all the others held.", "warnings": "The optimiser's points go through the program's interface for dynamics, which can warn of a trajectory's energy whenever the search jumps to an unrelated structure. A real change of electronic state at a given structure shows against its single point, and is then listed as a doubt."}, "known_errors": ["This sort of step hasn't been checked against measurements. In a related check of 14 measured bonds of H, O, Cl and I atoms to metals, r²SCAN+rVV10 overbound by a mean 12% (28% in the four with a halogen), where RPBE erred by 5%.", "In 25 such steps whose site and path were searched again, from other seeds and harder, the barrier moved by a mean 0.09 eV (16%). It fell by 0.1 to 0.2 eV in four, and rose by 0.1 to 0.5 eV in six. ", "Energies are electronic ones, extrapolated to no smearing, with no zero-point, thermal or entropy terms and no spin–orbit coupling. They hold for this slab and coverage, and the slab's size wasn't varied for this case.", "The adatom stands for one that a step edge, an ion or earlier etching has supplied, and the cost of making it isn't included. Real metals often etch through a thicker reacted layer, or as dimers and trimers, which weren't calculated."], "doubts": ["The leaving molecule has an open shell, for which semilocal DFT without spin–orbit coupling is less sure. That bears only on the energies to the gas."], "reacting_bonds": {"mechanism_searched": "The adatom binds one more F, which may also stay bound to the terrace. The path ends at the adsorbed CuF₂, if that has a minimum, and the desorption is then given only as an energy.", "bonds_to_form": ["Cu65–F67"], "bonds_free_to_break_or_stay": ["Cu55–F67", "Cu56–F67", "Cu60–F67"]}, "outcome": "Three saddles were found on the path. The step's largest rise is from the path's end to the products apart. At the path's end the new ligand is on 1 terrace atom.", "values": [{"quantity": "barrier"}, {"quantity": "reverse barrier"}, {"quantity": "largest rise", "definition": "Each method's own largest rise from one state to a later one, between the reactants and the products, among the states that it calculated. In r²SCAN+rVV10 it's from the path's end to the products apart.", "eV": {"r²SCAN+rVV10": 3.18, "rev-vdW-DF2": 2.76, "RPBE": 1.85}, "agreement": "The slab's 2 methods with dispersion span 0.42 eV, or 13% of r²SCAN+rVV10's value.", "zero_point_term_to_add_eV": {"r²SCAN+rVV10": -0.03}}, {"quantity": "reaction energy", "definition": "The energy of the products apart less that of the surface before the step. It's negative where the step releases energy. The surface after is the lowest of 3 relaxed forms.", "eV": {"r²SCAN+rVV10": 2.71, "rev-vdW-DF2": 2.24, "RPBE": 1.25}, "agreement": "The slab's 2 methods with dispersion agree on the sign, and span 0.47 eV, or 17% of r²SCAN+rVV10's value. RPBE, without dispersion, has the same sign as r²SCAN+rVV10.", "zero_point_term_to_add_eV": {"r²SCAN+rVV10": -0.01}}, {"quantity": "reaction energy before anything leaves"}, {"quantity": "desorption energy of what leaves", "definition": "The energy of the products apart less that of the path's end. It includes the surface's relaxation afterwards, and no barrier to it was searched for. The path's end may not be the adsorbed product's lowest form.", "eV": {"r²SCAN+rVV10": 3.18, "rev-vdW-DF2": 2.76, "RPBE": 1.85}, "agreement": "The slab's 2 methods with dispersion agree on the sign, and span 0.42 eV, or 13% of r²SCAN+rVV10's value. RPBE, without dispersion, has the same sign as r²SCAN+rVV10.", "zero_point_term_to_add_eV": {"r²SCAN+rVV10": -0.03}}], "rate_constants": {"about": "log₁₀ of rates in s⁻¹ over one saddle at one site, by harmonic transition-state theory. Each takes its method's energies, and r²SCAN+rVV10's quantum vibrations of the atoms that the zero-point terms cover, with those under 50 cm⁻¹ raised to that. The spread is that of the methods with dispersion. It isn't the whole error, since tunnelling, other paths, anharmonic motion and the other atoms' entropy are left out. None is given where a barrier is too low for the theory, or from a molecule that the method binds by under 3kT. They haven't been checked against measurements, and aren't rates of growth or etching.", "tables": [{"of": "From the path's start over saddle 3. The products lie above this saddle, so the whole step can be far slower.", "rates": [{"celsius": 25, "log10_per_second": {"r²SCAN+rVV10": 9.8, "rev-vdW-DF2": 10.5, "RPBE": 10.9}, "spread_in_decades": 0.7}, {"celsius": 250, "log10_per_second": {"r²SCAN+rVV10": 11.2, "rev-vdW-DF2": 11.6, "RPBE": 11.8}, "spread_in_decades": 0.4}, {"celsius": 600, "log10_per_second": {"r²SCAN+rVV10": 11.9, "rev-vdW-DF2": 12.2, "RPBE": 12.3}, "spread_in_decades": 0.3}]}, {"of": "Backwards from the path's end over saddle 3.", "rates": [{"celsius": 25, "log10_per_second": {"r²SCAN+rVV10": 2.3, "rev-vdW-DF2": 2.0, "RPBE": 0.9}, "spread_in_decades": 0.3}, {"celsius": 250, "log10_per_second": {"r²SCAN+rVV10": 6.9, "rev-vdW-DF2": 6.7, "RPBE": 6.1}, "spread_in_decades": 0.2}, {"celsius": 600, "log10_per_second": {"r²SCAN+rVV10": 9.4, "rev-vdW-DF2": 9.2, "RPBE": 8.9}, "spread_in_decades": 0.2}]}]}, "notes": ["In the surface after the step the other adsorbed F atoms are in the lowest arrangement that was relaxed for this record, so the energies to the gas include their rearranging.", "A separate search found no form of the adsorbed product that lies more than 0.05 eV below the path's end in r²SCAN+rVV10."], "states": {"about": "All of these are r²SCAN+rVV10's, unless a key names another method. An atom's number is its place in the cell, and a bonded neighbour is any atom within about 1.3 times the sum of the covalent radii, which at a saddle can be a mere contact. Energies count from the surface before the step, with any arriving gas far away. An imaginary wavenumber is from DFT's curvature along a direction that the optimiser's model gave, so its size is a lower limit. Atoms' moments are Hirshfeld's. Where a molecule has no bound empty level, its LUMO is a state of its box. A d band's centre is taken from 10 eV below the Fermi level to 5 eV above. The dipole is the whole cell's, and is positive where its positive end is on top.", "in_order": [{"state": "the surface before the step", "is": "a minimum", "energy_eV": 0.0, "lengths_Å": {"Cu65–F67": 4.21, "Cu55–F67": 5.27, "Cu56–F67": 5.48, "Cu60–F67": 3.33}, "bonded_neighbours_Å": {"Cu55": "F68 2.06, 9 Cu at 2.44 to 2.60", "Cu56": "10 Cu at 2.32 to 2.59", "Cu60": "F70 2.00, 9 Cu at 2.44 to 2.61", "Cu65": "F66 1.91, Cu52 2.31, Cu56 2.32, Cu51 2.52", "F67": "Cu49 2.00, Cu61 2.00, Cu64 2.13"}, "bader_charges_e": {"Cu55": 0.22, "Cu56": -0.02, "Cu60": 0.22, "Cu65": 0.4, "F67": -0.7}, "work_function_eV": 5.71, "d_band_centres_from_the_fermi_level_eV": {"Cu55": -2.62, "Cu56": -2.87, "Cu60": -2.65, "Cu65": -1.99}, "dipole_e_Å": -0.37}, {"state": "the path's start", "is": "a minimum", "energy_eV": -0.03, "lengths_Å": {"Cu65–F67": 4.02, "Cu55–F67": 2.06, "Cu56–F67": 3.29, "Cu60–F67": 2.06}, "bonded_neighbours_Å": {"Cu55": "F67 2.06, 9 Cu at 2.46 to 2.61", "Cu56": "10 Cu at 2.32 to 2.59", "Cu60": "F67 2.06, 9 Cu at 2.46 to 2.57", "Cu65": "F66 1.91, Cu52 2.31, Cu56 2.32, Cu51 2.51", "F67": "Cu59 2.05, Cu55 2.06, Cu60 2.06"}, "bader_charges_e": {"Cu55": 0.22, "Cu56": -0.01, "Cu60": 0.22, "Cu65": 0.41, "F67": -0.71}, "work_function_eV": 5.69, "dipole_e_Å": -0.35, "other_bonds_since_the_reactants": "Cu49–F68, Cu49–F70, Cu59–F67 and Cu61–F70 formed, and Cu49–F67, Cu55–F68, Cu59–F70, Cu60–F70, Cu61–F67 and Cu64–F67 parted"}, {"state": "saddle 1", "is": "a saddle", "energy_eV": 0.11, "lengths_Å": {"Cu65–F67": 3.15, "Cu55–F67": 2.0, "Cu56–F67": 2.55, "Cu60–F67": 1.97}, "angles_deg": {"Cu55–F67–Cu65": 88, "Cu56–F67–Cu65": 47, "Cu60–F67–Cu65": 111}, "imaginary_wavenumber_per_cm": 58, "bonded_neighbours_Å": {"Cu55": "F67 2.00, 9 Cu at 2.47 to 2.56", "Cu56": "10 Cu at 2.34 to 2.59", "Cu60": "F67 1.97, 9 Cu at 2.47 to 2.55", "Cu65": "F66 1.91, Cu52 2.30, Cu56 2.34, Cu51 2.52", "F67": "Cu60 1.97, Cu55 2.00"}, "bader_charges_e": {"Cu55": 0.24, "Cu56": 0.08, "Cu60": 0.24, "Cu65": 0.43, "F67": -0.71}, "work_function_eV": 5.71, "dipole_e_Å": -0.37, "other_bonds_since_the_reactants": "Cu49–F68, Cu49–F70 and Cu61–F70 formed, and Cu49–F67, Cu55–F68, Cu59–F70, Cu60–F70, Cu61–F67 and Cu64–F67 parted"}, {"state": "intermediate 1", "is": "a minimum", "energy_eV": 0.1, "lengths_Å": {"Cu65–F67": 2.91, "Cu55–F67": 2.04, "Cu56–F67": 2.23, "Cu60–F67": 2.01}, "other_bonds_since_the_reactants": "Cu49–F68, Cu49–F70 and Cu61–F70 formed, and Cu49–F67, Cu55–F68, Cu59–F70, Cu60–F70, Cu61–F67 and Cu64–F67 parted"}, {"state": "saddle 2", "is": "a saddle", "energy_eV": 0.15, "lengths_Å": {"Cu65–F67": 2.85, "Cu55–F67": 2.04, "Cu56–F67": 2.21, "Cu60–F67": 2.02}, "angles_deg": {"Cu55–F67–Cu65": 98, "Cu56–F67–Cu65": 54, "Cu60–F67–Cu65": 126}, "imaginary_wavenumber_per_cm": 71, "bonded_neighbours_Å": {"Cu55": "F67 2.04, 9 Cu at 2.47 to 2.56", "Cu56": "F67 2.21, 10 Cu at 2.36 to 2.60", "Cu60": "F67 2.02, 9 Cu at 2.48 to 2.56", "Cu65": "F66 1.91, Cu52 2.29, Cu56 2.36, Cu51 2.52", "F67": "Cu60 2.02, Cu55 2.04, Cu56 2.21"}, "bader_charges_e": {"Cu55": 0.21, "Cu56": 0.16, "Cu60": 0.3, "Cu65": 0.45, "F67": -0.71}, "work_function_eV": 5.69, "dipole_e_Å": -0.36, "other_bonds_since_the_reactants": "Cu49–F68 and Cu61–F70 formed, and Cu49–F67, Cu55–F68, Cu59–F70, Cu60–F70, Cu61–F67 and Cu64–F67 parted"}, {"state": "intermediate 2", "is": "a minimum", "energy_eV": 0.14, "lengths_Å": {"Cu65–F67": 2.77, "Cu55–F67": 2.03, "Cu56–F67": 2.18, "Cu60–F67": 2.05}, "other_bonds_since_the_reactants": "Cu49–F68 and Cu61–F70 formed, and Cu49–F67, Cu55–F68, Cu59–F70, Cu61–F67 and Cu64–F67 parted"}, {"state": "saddle 3", "is": "a saddle", "energy_eV": 0.17, "lengths_Å": {"Cu65–F67": 2.19, "Cu55–F67": 2.06, "Cu56–F67": 2.24, "Cu60–F67": 2.37}, "angles_deg": {"Cu55–F67–Cu65": 109, "Cu56–F67–Cu65": 63, "Cu60–F67–Cu65": 126}, "imaginary_wavenumber_per_cm": 80, "bonded_neighbours_Å": {"Cu55": "F67 2.06, 9 Cu at 2.49 to 2.56", "Cu56": "F67 2.24, 10 Cu at 2.32 to 2.61", "Cu60": "F70 2.08, 9 Cu at 2.50 to 2.57", "Cu65": "F66 1.94, F67 2.19, Cu56 2.32, Cu52 2.37, Cu51 2.52", "F67": "Cu55 2.06, Cu65 2.19, Cu56 2.24"}, "bader_charges_e": {"Cu55": 0.21, "Cu56": 0.12, "Cu60": 0.31, "Cu65": 0.56, "F67": -0.72}, "work_function_eV": 5.69, "dipole_e_Å": -0.36, "other_bonds_since_the_reactants": "Cu49–F68 and Cu61–F70 formed, and Cu49–F67, Cu55–F68, Cu59–F70, Cu61–F67 and Cu64–F67 parted"}, {"state": "the path's end", "is": "a minimum", "energy_eV": -0.47, "lengths_Å": {"Cu65–F67": 1.8, "Cu55–F67": 3.37, "Cu56–F67": 3.11, "Cu60–F67": 4.65}, "bonded_neighbours_Å": {"Cu55": "9 Cu at 2.45 to 2.54", "Cu56": "10 Cu at 2.44 to 2.56", "Cu60": "F70 2.08, 9 Cu at 2.45 to 2.59", "Cu65": "F67 1.80, F66 1.81, Cu52 2.47, Cu56 2.47", "F67": "Cu65 1.80, Cu51 2.05"}, "bader_charges_e": {"Cu55": 0.01, "Cu56": -0.02, "Cu60": 0.19, "Cu65": 0.77, "F67": -0.69}, "work_function_eV": 5.63, "dipole_e_Å": -0.33, "other_bonds_since_the_reactants": "Cu49–F68, Cu51–F67 and Cu61–F70 formed, and Cu49–F67, Cu55–F68, Cu59–F70, Cu61–F67 and Cu64–F67 parted"}, {"state": "the surface after the step", "is": "a minimum", "bonded_neighbours_Å": {"Cu55": "F70 2.05, 9 Cu at 2.45 to 2.62", "Cu56": "9 Cu at 2.45 to 2.53", "Cu60": "9 Cu at 2.44 to 2.54"}, "bader_charges_e": {"Cu55": 0.19, "Cu56": 0.0, "Cu60": 0.0}, "work_function_eV": 5.44, "dipole_e_Å": -0.24}, {"state": "the leaving gas", "is": "a molecule of CuF₂", "lengths_Å": {"Cu65–F67": 1.7}, "bonded_neighbours_Å": {"Cu65": "F67 1.70, F66 1.70", "F67": "Cu65 1.70"}, "bader_charges_e": {"Cu65": 1.2, "F67": -0.6}, "moments_muB": {"molecule": 1.0, "Cu65": 0.65, "F66": 0.18, "F67": 0.18}, "homo_lumo_gap_eV": {"r²SCAN+rVV10": 0.78}}]}, "structures": {"about": "Positions in Å of the reacting groups and the atoms that hold them, with the vacuum along +z. The minima and saddles are r²SCAN+rVV10's. The slab is periodic in its plane, so two bonded atoms may be printed a cell apart.", "the path's start": "Cu51 2.50 1.52 12.22; Cu52 1.22 3.60 11.98; Cu53 2.52 5.75 12.25; Cu55 4.98 1.48 12.16; Cu56 3.80 3.62 12.00; Cu59 7.60 1.44 12.16; Cu60 6.29 3.65 12.13; Cu65 2.49 3.39 13.90; F66 2.46 5.27 14.19; F67 6.31 2.17 13.57", "saddle 1": "Cu51 2.49 1.52 12.21; Cu52 1.21 3.60 11.98; Cu53 2.52 5.75 12.25; Cu55 5.03 1.44 12.16; Cu56 3.79 3.62 12.01; Cu59 7.59 1.44 12.09; Cu60 6.32 3.63 12.14; Cu65 2.44 3.37 13.91; F66 2.50 5.26 14.19; F67 5.50 2.67 13.65", "saddle 2": "Cu51 2.48 1.50 12.19; Cu52 1.19 3.60 11.98; Cu53 2.51 5.75 12.25; Cu55 5.04 1.42 12.15; Cu56 3.79 3.62 12.05; Cu59 7.58 1.43 12.09; Cu60 6.34 3.63 12.15; Cu65 2.37 3.33 13.92; F66 2.54 5.22 14.18; F67 5.16 2.86 13.60", "saddle 3": "Cu51 2.48 1.48 12.14; Cu52 1.21 3.59 12.06; Cu53 2.51 5.76 12.24; Cu55 5.03 1.44 12.18; Cu56 3.81 3.64 11.96; Cu59 7.57 1.43 12.09; Cu60 6.30 3.61 12.20; Cu65 2.64 3.26 13.92; F66 2.52 5.18 14.14; F67 4.76 2.72 13.77", "the path's end": "Cu51 2.52 1.48 12.24; Cu52 1.23 3.61 12.05; Cu53 2.52 5.78 12.19; Cu55 5.05 1.47 12.08; Cu56 3.80 3.61 12.05; Cu59 7.55 1.45 12.10; Cu60 6.27 3.59 12.17; Cu65 2.51 3.64 14.16; F66 2.52 5.45 14.18; F67 2.51 1.84 14.27"}, "run_times": ["search for an adatom's site with the learned potential PET-MAD and D3(BJ), 2 runs (70 atoms): 364 to 669 s each on 16 vCPUs (AMD EPYC, Intel Xeon).", "r²SCAN+rVV10 relaxation, with the learned potential PET-MAD choosing the steps, 13 runs (67 to 70 atoms): 77 to 276 s each on 16 vCPUs (AMD EPYC, AMD EPYC 9755, Intel Xeon 6975P-C).", "r²SCAN+rVV10 single point, with a search for lower electronic states, 31 runs (67 to 70 atoms): 525 to 1,570 s each on 16 vCPUs (AMD EPYC, AMD EPYC 9755, Intel Xeon, Intel Xeon 6975P-C).", "r²SCAN+rVV10 relaxations of a molecule in the DFT code, from several shapes and spins (3 atoms): 3,458 s on 8 vCPUs (Intel Xeon).", "starts for a second search with the learned potential PET-MAD and D3(BJ), 3 runs (70 atoms): 179 to 309 s each on 8 vCPUs (AMD EPYC, Intel Xeon).", "searches for saddles and their ends with a learned potential, and not DFT, 8 runs (70 atoms): 27 to 111 s each on one shared H100.", "single points on a second search's paths with the learned potential PET-MAD and D3(BJ), 3 runs (70 atoms): 40 to 50 s each on 4 vCPUs (AMD EPYC, Intel Xeon).", "search for the step's paths with the learned potential PET-MAD and D3(BJ), 3 runs (70 atoms): 1,124 to 1,575 s each on 16 vCPUs (AMD EPYC).", "r²SCAN+rVV10 search for saddles and their ends in the DFT code, with the learned potential PET-MAD choosing the steps, 3 runs (70 atoms): 2,800 to 3,647 s each on 16 vCPUs (AMD EPYC, AMD EPYC 9755).", "relaxations with the learned potential PET-MAD and D3(BJ) (67 atoms): 372 s on 8 vCPUs (AMD EPYC).", "r²SCAN+rVV10 relaxation of a molecule in the DFT code, with the learned potential PET-MAD choosing the steps, 5 runs (3 atoms): 233 to 3,759 s each on 8 vCPUs (AMD EPYC, Intel Xeon).", "r²SCAN+rVV10 single point of a molecule in the DFT code, with a search for lower electronic states, 3 runs (3 atoms): 91 to 168 s each on 8 vCPUs (AMD EPYC).", "rev-vdW-DF2 single point of a molecule in the DFT code, with a search for lower electronic states, 2 runs (3 atoms): 60 to 142 s each on 8 vCPUs (AMD EPYC, Intel Xeon).", "RPBE single point of a molecule in the DFT code, with a search for lower electronic states, 2 runs (3 atoms): 45 to 346 s each on 8 vCPUs (AMD EPYC, Intel Xeon).", "rev-vdW-DF2 single point, with a search for lower electronic states, 2 runs (70 atoms): 334 to 772 s each on 16 vCPUs (AMD EPYC, AMD EPYC 9755).", "RPBE single point, with a search for lower electronic states, 2 runs (70 atoms): 466 to 631 s each on 16 vCPUs (AMD EPYC, AMD EPYC 9755).", "rev-vdW-DF2 single points on 5 structures in the DFT code, with a search for lower electronic states, 3 runs (70 atoms): 1,416 to 5,285 s each on 16 vCPUs (AMD EPYC, Intel Xeon, Intel Xeon 6975P-C).", "RPBE single points on 5 structures in the DFT code, with a search for lower electronic states, 3 runs (70 atoms): 1,253 to 4,197 s each on 16 vCPUs (AMD EPYC, AMD EPYC 9755, Intel Xeon).", "r²SCAN+rVV10 force constants by finite differences in the DFT code, 13 runs (67 to 70 atoms): 806 to 5,760 s each on 16 vCPUs (AMD EPYC, AMD EPYC 9755, Intel Xeon, Intel Xeon 6975P-C).", "r²SCAN+rVV10 force constants by finite differences in the DFT code, 2 runs (3 atoms): 1,218 to 1,436 s each on 8 vCPUs (AMD EPYC, Intel Xeon).", "relaxations with a learned potential, and not DFT (70 atoms): 1 s on one shared H100.", "r²SCAN+rVV10 rough relaxation of a proposed saddle across its mode in the DFT code, with the learned potential PET-MAD choosing the steps, 3 runs (70 atoms): 153 to 251 s each on 16 vCPUs (Intel Xeon 6975P-C).", "r²SCAN+rVV10 rough relaxation of a proposed minimum in the DFT code, with the learned potential PET-MAD choosing the steps, 2 runs (70 atoms): 173 to 181 s each on 16 vCPUs (AMD EPYC 9755)."]}